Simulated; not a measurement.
{"material": "Hg3NbF6", "space_group": "P-31m (162)", "method": "Plane-wave PAW DFT in our DFT code, on a perfect, fully ordered crystal, which may really be disordered, or stable only at another pressure or temperature. The main method, r²SCAN, relaxed it at 0 K within its space group, and searched its primitive cell for a lower electronic or magnetic state. Its Fermi surface is in r²SCAN, PBEsol, LAK (the meta-GGA of Lebeda, Aschebrock and Kümmel), HSE06 and r²SCAN with spin–orbit coupling, all from that structure and any moments, with no further search. Spin–orbit coupling is left out unless it's named. The interpolated bands were cut into sheets at a row of energies, for a thermal mean at 295 K, and Chambers's formula was summed over the electrons' semiclassical orbits on them, without magnetic breakdown. Except in any section on phonons, the scattering isn't calculated. Every state is assumed to have either the same mean free path λ or the same relaxation time, whose size then cancels from the weak-field Hall coefficient. The Hall tensors for assumed scattering in r²SCAN, PBEsol, LAK, HSE06 and r²SCAN with spin–orbit coupling, at 295 and 0 K, and any bands' parts of them, come instead from further runs, in which our own code summed the weak-field limit of Chambers's formula over the sheets' triangles, with no orbits. Those sheets were cut at the usual accuracy.", "definitions": "The Hall tensor R is that of E = (R B) × J, and is negative for electrons. Its mean is a third of its trace. The Hall density is 1/|eR|, from that mean, and counts the carriers only for a single round pocket. ρλ is the resistivity times an equal path, and its mean is that of the mean conductivity. The Hall mobility is the size of the mean R over the mean resistivity, so in an anisotropic metal it mixes directions. It's left out where the anisotropy is extreme, or puts it above the mobility for every choice of axes. The ballistic conductance is per area of the named plane. x lies along a, y in the plane of a and b, and z at right angles to both.", "tests": "Our tests, as shares of a Hall tensor's largest component (or of 0.5e-10 m³/C, if that is more), for assumed scattering: in the main method, finer meshes and sheets moved about 4,000 metals' tensors at 0 K by a median 0.3%, about one in 100 by over 10%, and the worst by 56%. Our own sum over the triangles stands in for the orbits where the usual sheets failed, where ρλ differs over tenfold between directions, or where the tensors at 0 and 295 K lie very far apart. In PBEsol, VASP with BoltzTraP2 repeated 131 cells of up to 8 atoms within a median 2.5% for equal paths and 5% for equal times, though a tenth were over about 20% off, and the worst 73%. The finer settings moved the mean transverse magnetoresistance at 100 T nm by a median 0.3% of itself and up to 20%, where it's over 0.001%. HSE06's k-mesh is twice as coarse as the others', and neither it nor the phonons' meshes were tested.", "lab_check": "Our Hall coefficients missed their lab check, which was fixed beforehand for equal paths. In 15 nonmagnetic compounds at room temperature, two of them silicides and none an aluminide, the main method's differed from the measured ones by a median 59%, with one sign wrong, and 5 of 14 elements' signs were wrong too. For equal times the compounds' differed by 57%, with no sign wrong. With the phonons' own scattering they differed by 39%, with no sign wrong, in the 14 that gave a value. Most of the measurements are of films or were read off figures, and three doubtful ones were left out. Other studies of three of our worst misses, which we looked for only afterwards, differ from those used by up to tenfold and lie nearer to ours, so these figures may overstate our errors up to twofold.", "doubts": ["Dispersion may matter to its structure, and was left out, so any weakly bound layers or chains may lie too far apart.", "Some of these results are doubtful; see the notes after them."], "with_the_phonons'_scattering": "Its phonons weren't calculated, so its stability is unchecked too.", "Hall_coefficient_at_295_K_for_assumed_scattering_1e-10_m3_C": {"r²SCAN": {"equal_mean_free_paths": {"field along a": -2.09, "field along c": -2.12, "mean": -2.1}, "equal_relaxation_times": {"field along a": 2.33, "field along c": -2.12, "mean": 0.85}}, "PBEsol": {"equal_mean_free_paths": {"field along a": -2.07, "field along c": -2.12, "mean": -2.09}, "equal_relaxation_times": {"field along a": 2.87, "field along c": -2.11, "mean": 1.21}}, "LAK": {"equal_mean_free_paths": {"field along a": -3.12, "field along c": -2.13, "mean": -2.79}, "equal_relaxation_times": {"field along a": -3.05, "field along c": -2.11, "mean": -2.74}}, "HSE06": {"equal_mean_free_paths": {"field along a": -1.65, "field along c": -2.12, "mean": -1.81}, "equal_relaxation_times": {"field along a": 7.84, "field along c": -2.07, "mean": 4.54}}, "r²SCAN with spin–orbit coupling": {"equal_mean_free_paths": {"field along a": -1.93, "field along c": -2.12, "mean": -1.99}, "equal_relaxation_times": {"field along a": 6.68, "field along c": -2.07, "mean": 3.76}}}, "its_mean_for_equal_paths": {"sign": "All 5 methods with a value have it negative, though they share that assumption.", "range_across_methods_1e-10_m3_C": 0.98, "as_percent_of_their_mean_size": 45.0, "equal_times_give_the_opposite_sign_in": ["r²SCAN", "PBEsol", "HSE06", "r²SCAN with spin–orbit coupling"]}, "from_that_mean": {"LAK": {"sign": "as of electrons", "Hall_density_1e22_per_cm3": 2.24, "Hall_density_per_atom": 0.38}}, "by_band_in_r²SCAN_for_equal_paths": {"about": "The bands near the Fermi level, upwards in energy, but for those with next to no part. Two that a screw axis sticks together on a face of the zone count as one.", "bands": [{"percent_of_the_conductivity": 23.5, "part_of_the_mean_Hall_coefficient_1e-10_m3_C": 1.08}, {"percent_of_the_conductivity": 76.5, "part_of_the_mean_Hall_coefficient_1e-10_m3_C": -3.17}]}, "magnetoresistance": {"about": "The rise of the resistivity in a field, in % and to no finer than 0.001, for equal paths. It depends only on the field times the path. A mean is over fields and currents along x, y and z. These values have no lab check.", "transverse_mean": {"r²SCAN": {"100 T nm": 0.8, "1000 T nm": 25.0}, "PBEsol": {"100 T nm": 0.8, "1000 T nm": 25.0}, "LAK": {"100 T nm": 0.81, "1000 T nm": 25.0}, "HSE06": {"100 T nm": 0.79, "1000 T nm": 25.0}, "r²SCAN with spin–orbit coupling": {"100 T nm": 0.79, "1000 T nm": 25.0}}, "longitudinal_mean": {"r²SCAN": {"100 T nm": 0.1, "1000 T nm": 2.6}, "PBEsol": {"100 T nm": 0.1, "1000 T nm": 3.1}, "LAK": {"100 T nm": 0.14, "1000 T nm": 1.7}, "HSE06": {"100 T nm": 0.098, "1000 T nm": 3.2}, "r²SCAN with spin–orbit coupling": {"100 T nm": 0.11, "1000 T nm": 3.6}}, "in_r²SCAN_at_100_T_nm": {"field along x": {"current along x": 0.001, "current along y": 0.002, "current along z": 0.66}, "field along y": {"current along x": 0.002, "current along y": 0.001, "current along z": 0.66}, "field along z": {"current along x": 1.7, "current along y": 1.7, "current along z": 0.3}}}, "Fermi_surface": {"r²SCAN": {"rho_lambda_1e-16_ohm_m2": {"along a": 16.5, "along c": 131000.0, "mean": 24.7}, "mean_speed_1e5_m_s": 16.5, "ballistic_conductance_1e15_S_m2": {"(0001)": 0.00392, "(10-10)": 0.388, "(11-20)": 0.387, "(10-11)": 0.335}}, "PBEsol": {"rho_lambda_1e-16_ohm_m2": {"along a": 16.5, "along c": 84300.0, "mean": 24.7}, "mean_speed_1e5_m_s": 15.7, "ballistic_conductance_1e15_S_m2": {"(0001)": 0.00478, "(10-10)": 0.389, "(11-20)": 0.386, "(10-11)": 0.335}}, "LAK": {"rho_lambda_1e-16_ohm_m2": {"along a": 16.5, "along c": 188000.0, "mean": 24.7}, "mean_speed_1e5_m_s": 16.2, "ballistic_conductance_1e15_S_m2": {"(0001)": 0.00339, "(10-10)": 0.386, "(11-20)": 0.388, "(10-11)": 0.333}}, "HSE06": {"rho_lambda_1e-16_ohm_m2": {"along a": 16.4, "along c": 103000.0, "mean": 24.7}, "mean_speed_1e5_m_s": 18.1, "ballistic_conductance_1e15_S_m2": {"(0001)": 0.00434, "(10-10)": 0.39, "(11-20)": 0.385, "(10-11)": 0.336}}, "r²SCAN with spin–orbit coupling": {"rho_lambda_1e-16_ohm_m2": {"along a": 16.5, "along c": 91000.0, "mean": 24.7}, "mean_speed_1e5_m_s": 16.1, "ballistic_conductance_1e15_S_m2": {"(0001)": 0.00453, "(10-10)": 0.39, "(11-20)": 0.385, "(10-11)": 0.336}}}, "at_0_K": {"Hall_coefficient_1e-10_m3_C": {"r²SCAN": {"equal_mean_free_paths": {"field along a": -2.08, "field along c": -2.12, "mean": -2.1}, "equal_relaxation_times": {"field along a": 2.26, "field along c": -2.12, "mean": 0.801}}}, "largest_change_of_a_component_with_finer_meshes_and_sheets_in_r²SCAN": {"equal_mean_free_paths": {"1e-10_m3_C": 0.046, "percent_of_the_largest_component": 2.2}, "equal_relaxation_times": {"1e-10_m3_C": 0.21, "percent_of_the_largest_component": 9.4}}}, "copper_calculated_likewise": {"Hall_coefficient_at_295_K_1e-10_m3_C": {"with_the_phonons'_scattering": {"r²SCAN": -0.399, "PBEsol": -0.389, "RPBE": -0.477}, "equal_mean_free_paths": {"r²SCAN": -0.357, "PBEsol": -0.358, "LAK": -0.35, "HSE06": -0.375}, "equal_relaxation_times": {"r²SCAN": -0.452, "PBEsol": -0.453, "LAK": -0.444, "HSE06": -0.472}}, "transverse_magnetoresistance_at_100_T_nm_percent": {"r²SCAN": 0.027, "PBEsol": 0.027, "LAK": 0.027, "HSE06": 0.028}}, "structure_in_r²SCAN": {"conventional_cell": {"lengths_A": [5.1108, 5.1108, 7.5051], "angles_deg": [90.0, 90.0, 120.0]}, "primitive_vectors_A": [[5.1108, 0.0, 0.0], [-2.5554, 4.4261, 0.0], [0.0, 0.0, 7.5051]], "fractional_sites": [["Hg", 0.0, 0.0, 0.0], ["Hg", 0.3333, 0.6667, 0.0], ["Hg", 0.6667, 0.3333, 0.0], ["Nb", 0.0, 0.0, 0.5], ["F", 0.3001, 0.0, 0.3486], ["F", 0.0, 0.3001, 0.3486], ["F", 0.6999, 0.6999, 0.3486], ["F", 0.0, 0.6999, 0.6514], ["F", 0.6999, 0.0, 0.6514], ["F", 0.3001, 0.3001, 0.6514]]}, "notes_on_the_results": {"doubts": ["The mean Hall coefficient's sign depends on the scattering: r²SCAN's for equal paths is the opposite of that for equal times, and so may be wrong.", "At 0 K, finer settings move r²SCAN's Hall tensor for equal times by over 5% of its largest component.", "In r²SCAN its ρλ differs 7900-fold between directions, so a polycrystal's Hall coefficient can lie far from this mean.", "In r²SCAN, PBEsol, LAK, HSE06 and r²SCAN with spin–orbit coupling it conducts so poorly in some direction that the Hall components with the current or the Hall voltage along it, and so their mean, may be numerically unsure."]}, "run_times": ["r²SCAN relaxation of the crystal, with a search for lower electronic states, in our DFT code (10 atoms): 147 s on 32 vCPUs (AMD EPYC).", "r²SCAN Fermi sheets at 295 K, with their orbits in a magnetic field, in our DFT code (10 atoms): 298 s on 16 vCPUs (Intel Xeon).", "r²SCAN Fermi sheets at 0 K, with their orbits in a magnetic field, in our DFT code, 2 runs (10 atoms): 52 to 79 s each on 16 vCPUs (AMD EPYC, Intel Xeon).", "PBEsol Fermi sheets at 295 K, with their orbits in a magnetic field, in our DFT code (10 atoms): 199 s on 16 vCPUs (Intel Xeon).", "LAK Fermi sheets at 295 K, with their orbits in a magnetic field, in our DFT code (10 atoms): 260 s on 16 vCPUs (Intel Xeon).", "HSE06 Fermi sheets at 295 K, with their orbits in a magnetic field, in our DFT code (10 atoms): 212 s on 16 vCPUs (AMD EPYC).", "r²SCAN with spin–orbit coupling Fermi sheets at 295 K, with their orbits in a magnetic field, in our DFT code (10 atoms): 331 s on 16 vCPUs (AMD EPYC 9755).", "r²SCAN Fermi sheets at 295 K, for the sum over their triangles, in our DFT code (10 atoms): 105 s on 16 vCPUs (AMD EPYC).", "PBEsol Fermi sheets at 295 K, for the sum over their triangles, in our DFT code (10 atoms): 151 s on 16 vCPUs (AMD EPYC).", "LAK Fermi sheets at 295 K, for the sum over their triangles, in our DFT code (10 atoms): 284 s on 16 vCPUs (Intel Xeon).", "HSE06 Fermi sheets at 295 K, for the sum over their triangles, in our DFT code (10 atoms): 557 s on 16 vCPUs (Intel Xeon).", "r²SCAN with spin–orbit coupling Fermi sheets at 295 K, for the sum over their triangles, in our DFT code (10 atoms): 393 s on 16 vCPUs (AMD EPYC).", "r²SCAN Fermi sheets at 0 K, for the sum over their triangles, in our DFT code (10 atoms): 41 s on 16 vCPUs (AMD EPYC)."]}